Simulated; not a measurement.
{"formula": "V4W3Al", "space_group": "Pmmm", "property": "relaxed structure and formation energy", "method": {"name": "r²SCAN", "program": "dft", "known_error": "On magnetic metals in our tests, it missed measured formation enthalpies by 0.08 eV per atom and volumes by 2% on average. Its competing phases and elements may have used any of our builds. Put on one zero, their energies agreed within 0.13 meV per atom in nine of ten, but about one magnetic run in fifty ended in another state."}, "notes": ["A learned potential took the relaxation's first steps, and DFT finished it. No distortion of lower symmetry was looked for, except any that an order of spins or orbitals brings, so the crystal may be unstable against one.", "The hull is built from a list of measured and predicted phases of these elements, in the same method. Most of those were relaxed by a learned potential and then loosely by DFT, which in a few left the potential's cell as it was.", "In our tests the cohesive energies of 22 transition metals missed by 0.4 eV per atom on average, and a compound carries its elements' errors in proportion.", "The states at the Fermi level are averaged over about 0.1 eV.", "A label such as V1 counts that element's sites, in the structure's order.", "The formation energy is relative to bcc V, bcc W and fcc Al.", "Our list of phases has no other structure of this formula, so none was compared."], "caution": "Some of these results are doubtful; see the notes after them.", "structure": {"cell": {"a": 3.106, "b": 4.284, "c": 8.651}, "sites": [["V", "1a", 0, 0, 0], ["V", "1c", 0, 0, 0.5], ["V", "2r", 0, 0.5, 0.246], ["W", "1f", 0.5, 0.5, 0], ["W", "2s", 0.5, 0, 0.2578], ["Al", "1h", 0.5, 0.5, 0.5]], "relaxed_in": "r²SCAN", "before_relaxation": {"source": "a calculated one from the Alexandria database", "space_group": "Pmmm", "cell": {"a": 3.123, "b": 4.313, "c": 8.684}, "sites": [["V", "1a", 0, 0, 0], ["V", "1c", 0, 0, 0.5], ["V", "2r", 0, 0.5, 0.2458], ["W", "1f", 0.5, 0.5, 0], ["W", "2s", 0.5, 0, 0.2575], ["Al", "1h", 0.5, 0.5, 0.5]]}}, "values": {"formation_energy_eV_per_atom": -0.134, "energy_above_hull_meV_per_atom": 51, "cohesive_energy_eV_per_atom": 5.91, "band_gap_eV": 0.0, "states_at_fermi_level_per_eV_per_atom": 0.62, "unenhanced_sommerfeld_coefficient_mJ_per_K2_per_mol_of_atoms": 1.47, "density_g_per_cm3": 11.29, "volume_Å3_per_atom": 14.39, "magnetic_order": "antiferromagnetic", "kind_of_order_is_decided_in_this_method": false, "net_moment_μB_per_formula_unit": 0.0, "dimensions_of_bonding": 3, "is_polar": false, "nearest_neighbours_Å": {"V–W": 2.61, "V–Al": 2.65}, "neighbours": {"V1": "8 W (4 at 2.65 and 4 at 2.72 Å) and 6 V (4 at 3.02 and 2 at 3.11 Å)", "V2": "4 W at 2.61 Å, 4 Al at 2.65 Å and 6 V (4 at 3.07 and 2 at 3.11 Å)", "V3": "6 W (2 at 2.63 and 4 at 2.65 Å), 2 Al at 2.69 Å and 6 V (2 at 3.02, 2 at 3.07 and 2 at 3.11 Å)", "W1": "8 V (4 at 2.63 and 4 at 2.65 Å) and 6 W (4 at 3.09 and 2 at 3.11 Å)", "W2": "8 V (2 at 2.61, 4 at 2.65 and 2 at 2.72 Å), 2 Al at 3.00 Å and 4 W (2 at 3.09 and 2 at 3.11 Å)", "Al": "8 V (4 at 2.65 and 4 at 2.69 Å), 4 W at 3.00 Å and 2 Al at 3.11 Å"}, "lowest_mixture_of_other_formulas": [{"formula": "V3Al", "space_group": "Fm-3m", "share_of_atoms": 0.5, "formation_energy_eV_per_atom": -0.278, "structure_is_from": "our own calculations"}, {"formula": "VW3", "space_group": "Fm-3m", "share_of_atoms": 0.5, "formation_energy_eV_per_atom": -0.092, "structure_is_from": "the Materials Project"}], "energy_above_that_mixture_meV_per_atom": 51}, "notes_on_the_results": {"notes": ["The relaxed crystal is itself among the listed phases, one from Alexandria.", "The magnetic order is undecided, since the lowest states are too close to rank with confidence. Only some starts reach its moments, and DFT often gives such a metal moments that the real one lacks, so this one's may not be real.", "Its bands and formation energy have no values with spin–orbit coupling, since the further runs for that didn't find the crystal's magnetic state again. Those runs have no gap, with the coupling or without it."]}, "run_times": {"relaxation_and_ground_state": ["The learned potential PET-OMat, first guess at the structure, which DFT may not use (8 atoms): 8 s on 4 vCPUs (Intel Xeon).", "r²SCAN single point, 17 runs: from 9 s (8 atoms, 280 k-points, light settings) to 46 s (16 atoms, 128 k-points, spin-polarised, light settings) on 4 vCPUs (AMD EPYC), summing to 6.2 min.", "r²SCAN single point, 10 runs (spin-polarised): from 10 s (16 atoms, 144 k-points, light settings) to 69 s (16 atoms, 400 k-points) on 16 vCPUs (AMD EPYC), summing to 4.5 min.", "r²SCAN relaxation, 7 runs: from 10 s (8 atoms, 324 k-points, 5 steps) to 54 s (16 atoms, 384 k-points, spin-polarised, 5 steps) on 16 vCPUs (AMD EPYC), summing to 2.3 min.", "r²SCAN single point with band energies (16 atoms, 384 k-points, bands at 186 k-points, spin-polarised): 46 s on 16 vCPUs (AMD EPYC).", "r²SCAN single point with density of states, 2 runs (16 atoms, 105 k-points, 840-point k-mesh for the density of states, spin-polarised): 39 to 47 s each on 16 vCPUs (AMD EPYC).", "r²SCAN+SOC single point with density of states (16 atoms, 105 k-points, 840-point k-mesh for the density of states): 2.1 min on 16 vCPUs (AMD EPYC).", "Together these used 3.4 vCPU-hours."]}}